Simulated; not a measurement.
{"formula": "Mg2AgAu", "space_group": "Fm-3m", "property": "optical response and colour of a metal", "method": {"name": "r²SCAN", "program": "dft", "known_error": "In our tests on 21 metals, its reflectance near 633 nm missed the measured one by 4 percentage points in the median, but by 19 to 28 in copper, TiN and AuAl₂, and in an earlier test by 38 in VN."}, "notes": ["The spectrum is that of independent particles, without local fields or spin–orbit coupling. The free electrons' damping isn't calculated, but taken as 0.1 eV. The transitions between bands are smeared by 0.1 eV, and their lifetimes, which would smooth peaks and dips, are left out.", "A reflectance is a flat surface's at normal incidence, and the colour is that of its mirror reflection in daylight. They and ε are means over polarisations. The film is free-standing and has that mean ε, and the sunlight is AM1.5G. The sphere is far smaller than the wavelength, and a value for a range is a mean over photon energy. The dip is the lowest clear local minimum from 390 to 750 nm, and its place is only rough.", "r²SCAN puts the filled d bands of Ag and Au too high, so any transitions from them begin too low, in a true metal by some tenths of an eV.", "The lowest plasmon is taken as the first energy at which ε₁ rises through zero with an ε₂ under 2, or under 5 if that zero is sharp. The strongest peak of energy loss can lie far higher."], "structure": {"cell": {"a": 6.56}, "sites": [["Mg", "8c", 0.25, 0.25, 0.25], ["Ag", "4a", 0, 0, 0], ["Au", "4b", 0.5, 0.5, 0.5]], "relaxed_in": "r²SCAN", "starting_structure": "a calculated one from the Open Quantum Materials Database"}, "values": {"unscreened_plasma_energy_of_free_electrons_eV": 8.34, "lowest_plasmon_eV": 7.84, "interband_onset_eV": null, "reflectance_percent": {"450 nm": 84, "550 nm": 82, "633 nm": 71, "650 nm": 70}, "permittivity_at_633_nm": {"ε1": -16, "ε2": 24}, "dip_in_reflectance": {"wavelength_nm": 650, "reflectance_percent": 70}, "interband_ε2": {"0.5 eV": 36, "0.75 eV": 14, "1 eV": 16, "1.25 eV": 22, "1.5 eV": 18, "2 eV": 24, "3 eV": 3.5, "5 eV": 3.9}, "plasmonic_quality_−ε1/ε2_at_633_nm": 0.65, "colour_CIELAB": {"L*": 92, "a*": -4, "b*": -3, "C*": 5}, "sunlight_absorbed_by_an_opaque_piece_percent": 18, "daylight_through_a_10_nm_film_percent": 19, "absorption_of_a_small_sphere_in_water_um2_per_um3": {"400 to 700 nm": 9.5, "700 to 1350 nm": 2.9}, "mean_interband_ε2_from_800_to_2500_nm": 19}, "ground_state": {"method": "r²SCAN", "program": "dft", "energy_above_hull_meV_per_atom": 0, "magnetic_order": "none"}, "notes_on_the_results": {"notes": ["With the transitions between bands, the lowest plasmon lies at 7.84 eV, where the mean ε₁ rises through zero and ε₂, with the free electrons' part, is 1.4.", "Up to 8 eV, the mean ε₂ of the transitions between bands has local peaks of 23 at 1.2 eV, 24 at 2.0 eV and 4.0 at 5.1 eV. It is already over 1 at 0.3 eV, the lowest energy that is looked at, so no onset is given. A clear window, in which it stays under 1 just above the plasmon, is looked for only where the plasmon lies under 5 eV.", "Between 0.5 and 5 eV, a small sphere of it in water absorbs with its most prominent peak at 3.99 eV, where its cross-section for each volume is 280 μm² per μm³ and ε is −3.5 + 1.5i. The sphere's plasmon needs ε₁ near −3.5 and a small ε₂.", "The remaining notes are on the crystal's structure and ground state.", "The crystal's relaxation began in space group I4/mmm with 4 atoms in the primitive cell, and ended within 0.03 Å of the higher symmetry of space group Fm-3m."]}, "run_times": {"this_property": ["r²SCAN single point with independent-particle optics (4 atoms, 800 k-points, 400-point k-mesh for the optics, 52 bands, k·p interpolation between the k-points): 32 s on 4 vCPUs (Intel Xeon)."]}}